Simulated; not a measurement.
{"series": "Grain boundaries in Ir (fcc): twist on (001)", "what_changes": "the twist angle", "about": "These values are gathered from the members' own records, and the series may have further members that aren't given here. A pair of members is compared in the methods that have both. The methods disagree on it if two put it in opposite orders, each by more than any stated margin, and it's otherwise too close to tell if one is within that margin. Signs are counted likewise. A percentage is null where the mean size is within the margin. Agreement between methods doesn't show that they're right.", "quantities": [{"quantity": "the boundary's energy, in J/m²", "methods_and_checks": ["DFT at 0 K in the DFT code, on the lowest form that a search with potentials found, but for any that was set aside. r²SCAN relaxed it, and PBEsol and RPBE are single points, scaled to their own bulk volumes. The parted faces keep the boundary's repeat, with no larger reconstruction, and may keep part of the boundary. This sort missed its lab check, of clean boundaries in metals. The median of three of our higher-energy boundaries stood for a polycrystal. The energies were measured hot, and ours are at 0 K. Works of separation are unchecked."], "members": [{"member": "22.6°, Σ13 (001) twist boundary", "r²SCAN": 1.387, "PBEsol": 1.518, "RPBE": 1.276}, {"member": "36.9°, Σ5 (001) twist boundary", "r²SCAN": 1.34, "PBEsol": 1.477, "RPBE": 1.241}], "agreement": {"margin": 0.02, "all methods": {"on_each_member's_sign": {"agree": 2, "disagree": 0}, "on_each_pair's_order": {"agree": 1, "disagree": 0}}, "PBEsol against r²SCAN": {"on_each_member's_sign": {"agree": 2, "disagree": 0}, "on_each_pair's_order": {"agree": 1, "disagree": 0}, "mean_difference": 0.134, "mean_absolute_difference_as_percent_of_the_mean_size": 9.8, "mean_absolute_difference_in_changes_between_members_as_percent_of_their_mean_size": 12.8}, "RPBE against r²SCAN": {"on_each_member's_sign": {"agree": 2, "disagree": 0}, "on_each_pair's_order": {"agree": 1, "disagree": 0}, "mean_difference": -0.105, "mean_absolute_difference_as_percent_of_the_mean_size": 7.7, "mean_absolute_difference_in_changes_between_members_as_percent_of_their_mean_size": 25.5}}}, {"quantity": "the work of separation, in J/m²", "methods_and_checks": ["DFT at 0 K in the DFT code, on the lowest form that a search with potentials found, but for any that was set aside. r²SCAN relaxed it, and PBEsol and RPBE are single points, scaled to their own bulk volumes. The parted faces keep the boundary's repeat, with no larger reconstruction, and may keep part of the boundary. This sort missed its lab check, of clean boundaries in metals. The median of three of our higher-energy boundaries stood for a polycrystal. The energies were measured hot, and ours are at 0 K. Works of separation are unchecked."], "members": [{"member": "22.6°, Σ13 (001) twist boundary", "r²SCAN": 4.94, "PBEsol": 5.12, "RPBE": 4.02}, {"member": "36.9°, Σ5 (001) twist boundary", "r²SCAN": 4.97, "PBEsol": 5.15, "RPBE": 4.04}], "agreement": {"margin": 0.04, "all methods": {"on_each_member's_sign": {"agree": 2, "disagree": 0}, "on_each_pair's_order": {"agree": 0, "disagree": 0, "too_close_to_tell": 1}}, "PBEsol against r²SCAN": {"on_each_member's_sign": {"agree": 2, "disagree": 0}, "on_each_pair's_order": {"agree": 0, "disagree": 0, "too_close_to_tell": 1}, "mean_difference": 0.18, "mean_absolute_difference_as_percent_of_the_mean_size": 3.6, "mean_absolute_difference_in_changes_between_members_as_percent_of_their_mean_size": null}, "RPBE against r²SCAN": {"on_each_member's_sign": {"agree": 2, "disagree": 0}, "on_each_pair's_order": {"agree": 0, "disagree": 0, "too_close_to_tell": 1}, "mean_difference": -0.925, "mean_absolute_difference_as_percent_of_the_mean_size": 18.7, "mean_absolute_difference_in_changes_between_members_as_percent_of_their_mean_size": null}}}, {"quantity": "the excess volume, in Å³/Å²", "methods_and_checks": ["DFT at 0 K in the DFT code, on the lowest form that a search with potentials found, but for any that was set aside. r²SCAN relaxed it, and PBEsol and RPBE are single points, scaled to their own bulk volumes. The parted faces keep the boundary's repeat, with no larger reconstruction, and may keep part of the boundary. This sort missed its lab check, of clean boundaries in metals. The median of three of our higher-energy boundaries stood for a polycrystal. The energies were measured hot, and ours are at 0 K. Works of separation are unchecked."], "members": [{"member": "22.6°, Σ13 (001) twist boundary", "r²SCAN": 0.26}, {"member": "36.9°, Σ5 (001) twist boundary", "r²SCAN": 0.26}]}]}